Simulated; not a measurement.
{"formula": "YAlO3", "space_group": "Pnma", "property": "relaxed structure and ground state", "method": {"name": "r²SCAN+rVV10", "program": "dft", "in_general": "The crystal is relaxed with density functional theory in a plane-wave PAW code, using r²SCAN+rVV10, with spin. That is r²SCAN, a meta-GGA functional, with the nonlocal rVV10 term for dispersion forces. DFT starts from a learned potential's guess (PET-MAD or PET-OMat) where that lies near the starting structure, and from the starting structure too where the guess goes far. A few collinear magnetic orders are tried wherever a moment survives, and the relaxation keeps the starting symmetry unless such an order lowers it. All this is at 0 K, for perfectly ordered crystals, without zero-point energy, spin–orbit coupling or a Hubbard U."}, "structure": {"cell": {"a": 5.31, "b": 7.362, "c": 5.171}, "sites": [["Y", "4c", 0.052, 0.25, 0.4882], ["Al", "4a", 0, 0, 0], ["O", "4c", 0.479, 0.25, 0.5834], ["O", "8d", 0.2068, 0.544, 0.7065]], "relaxed_in": "r²SCAN+rVV10", "starting_structure": "a calculated one from the Materials Project", "before_relaxation": {"space_group": "Pnma", "cell": {"a": 5.317, "b": 7.372, "c": 5.176}, "sites": [["Y", "4c", 0.0523, 0.25, 0.4881], ["Al", "4a", 0, 0, 0], ["O", "4c", 0.4787, 0.25, 0.5832], ["O", "8d", 0.2066, 0.5439, 0.7063]]}}, "values": {"volume_Å3_per_atom": 10.11, "density_g_per_cm3": 5.39, "formation_energy_eV_per_atom": -3.71, "cohesive_energy_eV_per_atom": 7.04, "band_gap_eV": 6.24, "least_direct_gap_eV": 6.24, "magnetic_order": "none"}, "notes_on_the_results": {"notes": ["Relaxed YAlO₃: space group Pnma, 20 atoms in the primitive cell, 10.11 Å³ per atom, 5.39 g/cm³", "Neighbours: Y has 8 O at 2.25 to 2.58 Å [1 more O at 2.98 Å]. Al has 6 O (2 at 1.89, 2 at 1.90 and 2 at 1.92 Å) [AlO₆ octahedron]. O1 has 2 Al at 1.89 Å (153° apart) and 2 Y at 2.25 and 2.32 Å. O2 has 2 Al at 1.90 and 1.92 Å (152° apart) and 3 Y (1 at 2.28, 1 at 2.46 and 1 at 2.58 Å). The shortest Y–Al distance is 3.01 Å, Y–Y 3.62 Å and Al–Al 3.68 Å.", "Formation energy: −3.710 eV per atom, from hcp Y (space group P6_3/mmc, ferromagnetic in r²SCAN+rVV10, unlike the real metal; the moments lower it by about 40 meV per atom), fcc Al (space group Fm-3m) and O₂ molecules.", "Magnetism: no moments survive from a start with parallel spins.", "Band gap (r²SCAN+rVV10): 6.24 eV, direct, at Γ. The conduction bands are as low at a point near k = (0, 0, 0.13), to within 0.01 eV. Here k is in the reciprocal axes of the conventional cell."]}, "run_times": {"this_calculation": ["r²SCAN+rVV10 single point (20 atoms, 54 k-points, spin-polarised): 12 s on 4 vCPUs (Intel Xeon).", "r²SCAN+rVV10 single point (20 atoms, 200 k-points): 4 s on 16 vCPUs (AMD EPYC).", "r²SCAN+rVV10 relaxation (20 atoms, 54 k-points, 6 steps): 8 s on 16 vCPUs (Intel Xeon).", "r²SCAN+rVV10 single point with band energies (20 atoms, 54 k-points, bands at 80 k-points): 13 s on 16 vCPUs (AMD EPYC).", "r²SCAN+rVV10 single point with band energies (20 atoms, 54 k-points, bands at 12 k-points): 8 s on 4 vCPUs (Intel Xeon).", "Together these used 8.0 vCPU-minutes."]}}